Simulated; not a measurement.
{"formula": "Cu3V4S8", "space_group": "Cm", "property": "phonon spectrum", "method": {"name": "harmonic phonons by finite displacements in r²SCAN", "program": "Our DFT code for the forces and phonopy 4.13 for the interpolation, with our own scripts for the force constants and sums", "known_error": "In our tests of r²SCAN, 11 of 136 crystals with a measured structure had an imaginary mode, and in 7 crystals whose lowest mode was at 20i to 73i cm⁻¹, VASP's lay within 9 cm⁻¹ of it."}, "notes": ["The force constants are from frozen waves at 6 distinct wavevectors, on a superlattice that is at least 13 Å across.", "The k-mesh stands for a supercell 37 Å across, and not the 48 or more that we aim at in a metal, to keep within our limits on one calculation's memory and time.", "The electrons are smeared by 0.15 eV, which weakens any anomaly that comes from the Fermi surface.", "The zone's boundary is listed only where a wave doubles the cell.", "The k-points can move a metal's low modes far: in our tests a denser mesh raised one by half in one metal, and made a large imaginary one real in another.", "The dispersion's lines are in the reciprocal axes of the conventional cell, and run from Γ up to the wave that doubles the primitive cell. A point with * is interpolated, which is least sure for the lowest branches, and can make a real mode imaginary.", "A negative frequency is an imaginary one.", "Wavevectors q are in the reciprocal axes of the conventional cell.", "The remaining notes are on the crystal's structure and ground state.", "Without a U, r²SCAN can turn an insulating sulfide or selenide with moments into a metal, as r²SCAN did GaV₄S₈ in our tests, though most such metals had no gap in HSE06 either.", "r²SCAN can give a metal moments that are too large, or that the real one lacks, and can choose the wrong order."], "caution": "Some of these results are doubtful; see the notes after them.", "structure": {"cell": {"a": 12.193, "b": 6.906, "c": 7.264, "beta": 123.8}, "sites": [["Cu", "2a", 0, 0, 0], ["Cu", "4b", 0.2412, 0.2444, 0.0008], ["V", "2a", 0.3554, 0, 0.5824], ["V", "2a", 0.8371, 0, 0.5677], ["V", "4b", 0.1092, 0.2765, 0.561], ["S", "2a", 0.0912, 0, 0.7892], ["S", "2a", 0.1183, 0, 0.3636], ["S", "2a", 0.6056, 0, 0.3193], ["S", "2a", 0.5984, 0, 0.8072], ["S", "4b", 0.3479, 0.2494, 0.8139], ["S", "4b", 0.3691, 0.2474, 0.365]], "relaxed_in": "r²SCAN", "starting_structure": "a measured one from the Crystallography Open Database"}, "values": {"has_imaginary_modes": true, "most_imaginary_frequency_cm-1": -133, "most_imaginary_at": "q = (0, 0, 1/2)", "highest_frequency_cm-1": 409, "optical_frequencies_at_gamma_cm-1": [-129, 82, 83, 89, 91, 96, 100, 121, 130, 133, 138, 159, 174, 175, 179, 182, 196, 213, 241, 247, 252, 255, 257, 258, 264, 266, 269, 286, 287, 290, 296, 297, 301, 307, 312, 334, 340, 345, 374, 380, 382, 396], "frequencies_at_zone_boundary_cm-1": {"q = (0, 0, 1/2)": [-133, 52, 52, 79, 79, 85, 85, 99, 104, 118, 120, 132, 133, 142, 151, 159, 170, 177, 201, 212, 217, 231, 241, 252, 253, 256, 258, 267, 270, 274, 283, 290, 291, 293, 295, 298, 304, 306, 334, 337, 340, 375, 377, 379, 409], "q = (1, 0, 1/2)": [-118, 64, 70, 71, 80, 89, 93, 96, 105, 109, 116, 129, 143, 150, 162, 166, 173, 179, 186, 211, 217, 227, 244, 256, 260, 265, 267, 269, 276, 278, 283, 284, 285, 298, 299, 301, 303, 313, 326, 338, 339, 369, 376, 383, 395], "q = (1, 0, 0)": [-111, 74, 75, 77, 80, 93, 96, 100, 106, 110, 113, 130, 133, 146, 159, 165, 169, 180, 199, 203, 217, 222, 242, 256, 257, 266, 268, 274, 276, 278, 286, 286, 287, 298, 300, 304, 304, 313, 323, 334, 336, 374, 376, 380, 394], "q = (1/2, 1/2, 1/2)": [-82, 72, 76, 79, 87, 91, 95, 100, 104, 113, 122, 127, 137, 143, 151, 163, 172, 176, 203, 209, 214, 218, 246, 254, 259, 263, 267, 272, 279, 281, 286, 288, 293, 294, 295, 299, 304, 318, 321, 327, 332, 371, 374, 381, 393], "q = (1/2, 1/2, 0)": [-72, 66, 69, 75, 83, 87, 89, 96, 104, 105, 121, 126, 137, 152, 155, 168, 170, 174, 203, 209, 214, 221, 246, 256, 258, 263, 265, 270, 277, 280, 285, 288, 290, 290, 293, 298, 306, 320, 326, 328, 332, 372, 374, 381, 392]}, "dispersion_cm-1": {"(ζ, 0, 0)": {"ζ = 0": [-129, 0, 0, 0, 82, 83, 89, 91, 96, 100, 121, 129, 133, 138, 159, 174, 175, 179, 182, 196, 213, 241, 247, 252, 255, 257, 258, 264, 266, 269, 286, 287, 290, 296, 297, 301, 307, 312, 334, 340, 345, 374, 380, 382, 396], "ζ = 1/2*": [-120, 47, 50, 75, 82, 85, 90, 92, 100, 105, 118, 124, 136, 137, 163, 166, 167, 186, 193, 202, 214, 234, 241, 255, 259, 263, 265, 267, 272, 272, 283, 286, 289, 291, 294, 305, 308, 312, 331, 336, 340, 374, 378, 380, 396], "ζ = 1": [-111, 74, 75, 77, 80, 93, 96, 100, 106, 110, 113, 130, 133, 146, 159, 165, 169, 180, 199, 203, 217, 222, 242, 256, 257, 266, 268, 274, 276, 278, 286, 286, 287, 298, 300, 304, 304, 313, 323, 334, 336, 374, 376, 380, 394]}, "(0, ζ, 0)": {"ζ = 0": [-129, 0, 0, 0, 82, 83, 89, 91, 96, 100, 121, 129, 133, 138, 159, 174, 175, 179, 182, 196, 213, 241, 247, 252, 255, 257, 258, 264, 266, 269, 286, 287, 290, 296, 297, 301, 307, 312, 334, 340, 345, 374, 380, 382, 396], "ζ = 1/2*": [-71, 66, 71, 79, 83, 84, 91, 94, 104, 107, 117, 128, 139, 147, 160, 168, 168, 178, 196, 208, 215, 223, 245, 255, 259, 266, 266, 268, 275, 279, 282, 286, 290, 295, 296, 299, 308, 318, 325, 328, 332, 372, 375, 380, 391], "ζ = 1": [-111, 74, 75, 77, 80, 93, 96, 100, 106, 110, 113, 130, 133, 146, 159, 165, 169, 180, 199, 203, 217, 222, 242, 256, 257, 266, 268, 274, 276, 278, 286, 286, 287, 298, 300, 304, 304, 313, 323, 334, 336, 374, 376, 380, 394]}, "(0, 0, ζ)": {"ζ = 0": [-129, 0, 0, 0, 82, 83, 89, 91, 96, 100, 121, 129, 133, 138, 159, 174, 175, 179, 182, 196, 213, 241, 247, 252, 255, 257, 258, 264, 266, 269, 286, 287, 290, 296, 297, 301, 307, 312, 334, 340, 345, 374, 380, 382, 396], "ζ = 1/4*": [-131, 35, 35, 79, 81, 84, 88, 90, 97, 102, 120, 125, 135, 135, 157, 165, 173, 184, 192, 203, 215, 241, 241, 252, 253, 258, 258, 265, 268, 271, 285, 289, 290, 294, 297, 298, 305, 308, 334, 340, 341, 374, 378, 380, 403], "ζ = 1/2": [-133, 52, 52, 79, 79, 85, 85, 99, 104, 118, 120, 132, 133, 142, 151, 159, 170, 177, 201, 212, 217, 231, 241, 252, 253, 256, 258, 267, 270, 274, 283, 290, 291, 293, 295, 298, 304, 306, 334, 337, 340, 375, 377, 379, 409]}}, "density_of_states": {"bin_width_cm-1": 25, "percent_of_modes": [0, 1, 3, 12, 7, 6, 7, 4, 6, 3, 13, 15, 7, 6, 3, 6, 0], "percent_imaginary": 2.2}, "mean_frequency_cm-1": null, "zero_point_energy_meV_per_atom": null, "vibrational_entropy_J_per_K_mol_atoms": null, "isochoric_heat_capacity_J_per_K_mol_atoms": null}, "ground_state": {"method": "r²SCAN", "program": "our DFT code", "energy_above_hull_meV_per_atom": 73, "magnetic_order": "ferromagnetic", "kind_of_order_is_decided_in_this_method": false}, "notes_on_the_results": {"notes": ["The imaginary modes weren't calculated again with more k-points, although too few can make one where the bands are steep.", "There are imaginary modes at 6 of the 6 wavevectors that were calculated. The lowest calculated mode is 133i cm⁻¹ at q = (0, 0, 1/2). It has 74% of its kinetic energy on V and 21% on S. V moves furthest. So in r²SCAN the crystal would distort at 0 K, but that functional can invent such a mode in a magnetic metal. In our test it gave a stable ferromagnet (hcp Co) a mode of about 250i cm⁻¹ in two codes, where PBEsol has a real one at 266 cm⁻¹.", "The sums over the modes don't count as values, since they need every mode to be real. With every imaginary mode, which is 2.2% of all, taken as a real one of the same size, the sums over the zone give a mean frequency of 220 cm⁻¹, a zero-point energy of 41.0 meV per atom, and at 298 K an entropy of 27.9 and a heat capacity of 22.4 J/(K·mol of atoms). The lowest gap in the spectrum runs from 345 to 369 cm⁻¹.", "It's calculated as a metal, without LO–TO splitting, so if the real crystal has a gap, the top of each band of modes may be too low.", "The forces are those of its calculated ferromagnetic order at 0 K.", "The remaining notes are on the crystal's structure and ground state.", "Its volume ends 6% larger than in the measured structure from which it began, which is beyond the usual error.", "The magnetic order is undecided, since the lowest states are too close to rank with confidence."]}, "run_times": {"this_property": ["Our DFT code, r²SCAN single point, 225 runs (spin-polarised): from 44 s (15 atoms, 192 k-points) to 9.0 min (30 atoms, 96 k-points) on 16 vCPUs, summing to 13 h.", "phonopy, phonon spectrum and thermal properties from given force constants (15 atoms): 4 s on 4 vCPUs (AMD EPYC).", "phonopy, phonon density of states from given force constants (15 atoms): 2 s on 4 vCPUs (AMD EPYC).", "phonopy, phonon dispersion from given force constants (15 atoms): 2 s on 4 vCPUs (AMD EPYC).", "Together these used 212 vCPU-hours."]}}